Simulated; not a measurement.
{"formula": "Ti6Nb5Pd", "space_group": "Immm", "property": "altermagnetism and spin splitting", "method": {"name": "r²SCAN", "program": "dft", "known_error": "Its classing of a given order agreed with a second analysis for all 137 antiferromagnets in our tests, so it is as sure as the calculated order and structure."}, "caution": "The crystal's structure or ground state is in some doubt; see the notes after the results.", "values": {"is_altermagnet": false, "largest_spin_moment_within_a_sphere_μB": 0.4}, "structure": {"cell": {"a": 4.574, "b": 6.593, "c": 13.553}, "sites": [["Ti", "4g", 0, 0.261, 0], ["Ti", "8l", 0, 0.2447, 0.3357], ["Nb", "2b", 0, 0.5, 0.5], ["Nb", "4i", 0, 0, 0.1608], ["Nb", "4j", 0.5, 0, 0.3258], ["Pd", "2c", 0.5, 0.5, 0]], "relaxed_in": "r²SCAN", "starting_structure": "a calculated one from the Alexandria database"}, "ground_state": {"method": "r²SCAN", "program": "dft", "energy_above_hull_meV_per_atom": 73, "magnetic_order": "antiferromagnetic", "kind_of_order_is_decided_in_this_method": false}, "notes_on_the_results": {"notes": ["In the calculated order, spins are opposed in all of the Ti1–Ti1 pairs at 3.15 Å and in all of the Ti1–Ti2 pairs at 3.19 Å. An element's sites are numbered as they come in the structure. The real crystal's pattern can be another.", "It isn't an altermagnet, since an inversion takes one spin's atoms to the other's, which makes the two spins' bands the same at every k-point. None of the orders that were searched is one.", "The remaining notes are on the crystal's structure and ground state.", "The magnetic order is undecided, since the lowest states are too close to rank with confidence. DFT often gives a metal weak moments that the real one lacks, so this one's may not be real."]}}